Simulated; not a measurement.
{"material": "amorphous SiO₂/largely crystalline HfO₂ with an oxide layer of 50% Cs and 50% Sc", "family": "dipole layers between amorphous silica and largely crystalline hafnia", "design": {"dopant": "Cs", "codopant": "Sc", "share": 50}, "added_cations_1e14_per_cm2": {"Cs": 3.63, "Sc": 3.63}, "method": "Learned potentials made this structure. NEP89 quenched the two films, and PET-MAD relaxed them, and then, with every mass set to 25 u, melted the middle of the stack at 5000 K, held it at 3200 K for 4.5 ps, cooled it to 1400 K in 9 ps and then to 100 K, and relaxed it. r²SCAN at 500 eV (PAW, Γ point, dipole correction) then relaxed it for up to 12 steps, towards 0.12 eV/Å. Atoms tagged 0 stayed where the potentials put them, and those tagged 2 moved as one body. The undoped stacks' and crystalline oxides' values were calculated beforehand in the DFT code, with the same PAW files. A threshold shift is the vacuum step of a blank, which is the same stack with a layer of HfO₂, less this stack's.", "check_against_measurements": "This method missed its check: for six elements, differences between mean shifts were 0.32 V off, where 0.25 was allowed and predicting no change gives 0.44. That supports a large change's direction, and not its size. The other quantities are unchecked. No measured shift was compared for Cs. Measured with Sc alone, in other stacks: −0.05 V for a whole film of its oxide, with fixed charge taken out (Adachi et al., ECS Transactions 11(4), 157, 2007).", "limits": "There is no silicon channel, gate metal or fixed charge, and the layer was put at the interface by hand. The potentials have no explicit long-range electrostatics. PET-MAD's energies favour large dipoles more than r²SCAN's do, so it probably exaggerates differences between layers. The slab's free faces can set its gap. The melt's height is fixed by an assumed volume for each oxide, which the added thickness mostly repeats.", "note": "This is one small glass. Its step scatters from glass to glass by 0.6 to 1.2 V, depending on the layer, so only the mean of many is a prediction. A state's shares are as the DFT code divides it among the atoms, and another division would give other shares.", "zero_of_the_shifts": "The blank only adds HfO₂ to HfO₂, which should shift nothing, yet its vacuum step lies 0.26 ± 0.05 V from that of the stack with no layer, for an unknown cause. So the zero of these shifts is unsure by about that much, and those from the blank were mostly more negative than the measured ones.", "threshold_shift_of_all_cells_V": {"mean": -1.004, "standard_error": 0.094, "cells": 127, "mean_from_the_stack_with_no_layer": -0.738}, "r2SCAN": {"vacuum_step_hafnia_less_silica_eV": -0.95, "slab_gap_eV": 3.378, "highest_filled_state_shares": {"Si": 0.05, "O": 0.93, "Hf": 0.0, "Sc": 0.0, "Cs": 0.02}, "lowest_empty_state_shares": {"Si": 0.0, "O": 0.43, "Hf": 0.57, "Sc": 0.0, "Cs": 0.0}, "threshold_shift_V": -0.21, "largest_force_left_eV_per_angstrom": 0.174, "dopants": {"Cs": {"effective_coordination_number": 5.73, "oxygen_bond_angstrom": 3.072, "share_of_its_oxygens_on_Si": 0.61, "share_of_its_oxygens_on_Hf": 0.35}, "Sc": {"effective_coordination_number": 4.71, "oxygen_bond_angstrom": 2.066, "share_of_its_oxygens_on_Si": 0.14, "share_of_its_oxygens_on_Hf": 0.79}}, "Si_O_Si_bridges": 46, "oxygens_on_one_Si": 4, "O_O_bonds": 0}, "structure_from_the_learned_potentials": {"cell_angstrom": [10.5, 10.5, 30.0], "elements": "Si Si O O Si O Si O Si Si O O O O O O Si O O Si O O Si O O O O O Si O O O O Si O O Si Si O O Si O Si Si O O Si Si O O O O O O Si O O O O O O O Si O O Si O Si Si O O Si O O O O O O Hf O Hf O O O Hf O O O O O O O Hf O O Hf O O O Hf O Hf Hf Hf Hf O Hf O Hf Hf O Hf O O O O O Hf O O Hf Hf O O Hf Hf O O O O O O O O O Hf Hf O O O Hf O Hf Hf O O O Sc O O O Cs Sc O Sc Sc Cs Cs Cs O", "tags": "0101000011100001110111100100111111100110000111000101011000111001111011102221111221112111112212221111212212212112212121122121211112111222112111121111111111111111", "positions_angstrom": [[4.026, 0.804, 6.226], [7.828, 3.739, 11.94], [7.85, 9.579, 5.38], [8.254, 6.265, 9.829], [6.425, 9.243, 6.137], [7.815, 1.216, 8.594], [9.622, 6.257, 6.055], [5.628, 2.714, 8.873], [4.72, 8.189, 10.439], [2.632, 2.639, 10.948], [10.307, 5.736, 11.667], [0.784, 2.546, 5.535], [5.471, 4.987, 5.586], [0.204, 5.222, 5.354], [9.85, 6.064, 7.674], [6.12, 7.621, 9.91], [6.951, 2.13, 9.623], [9.52, 10.386, 12.391], [6.724, 6.075, 7.647], [6.734, 6.274, 9.253], [10.439, 4.23, 9.673], [3.638, 3.716, 10.281], [0.051, 4.173, 11.288], [9.876, 7.841, 5.708], [8.093, 5.905, 5.545], [4.859, 9.8, 10.567], [2.8, 4.302, 5.474], [1.184, 4.244, 7.548], [8.817, 6.372, 11.364], [6.512, 1.205, 10.848], [1.282, 6.617, 9.144], [2.145, 1.663, 9.744], [6.825, 3.126, 12.948], [4.749, 4.026, 9.148], [5.676, 5.166, 9.811], [3.598, 0.368, 7.759], [8.024, 10.09, 8.503], [1.992, 8.02, 9.674], [4.221, 7.77, 11.959], [4.524, 2.376, 6.07], [1.084, 0.961, 5.838], [5.212, 10.276, 5.753], [9.383, 9.387, 5.95], [8.604, 9.41, 11.595], [9.443, 3.353, 12.134], [3.288, 1.883, 12.199], [1.238, 4.073, 5.936], [2.177, 0.593, 8.548], [4.113, 4.438, 7.727], [3.692, 1.259, 14.841], [6.049, 7.687, 5.739], [1.789, 9.552, 9.14], [2.629, 0.649, 5.357], [8.41, 9.542, 9.959], [5.914, 10.456, 11.619], [6.734, 9.429, 7.74], [9.28, 9.691, 7.555], [1.032, 0.646, 7.426], [7.69, 3.381, 10.322], [1.485, 3.546, 11.649], [1.74, 8.116, 11.287], [10.432, 10.447, 5.256], [4.257, 4.004, 6.169], [7.04, 9.442, 12.121], [7.788, 5.395, 12.162], [2.764, 8.34, 12.532], [2.316, 7.58, 13.859], [0.467, 5.274, 8.568], [3.716, 0.772, 13.328], [8.972, 7.846, 11.915], [2.839, 9.934, 12.956], [6.55, 6.152, 6.052], [5.404, 9.711, 23.932], [7.87, 8.292, 22.589], [2.855, 9.834, 24.045], [4.782, 6.652, 15.54], [3.898, 6.294, 20.121], [0.096, 1.109, 22.016], [2.519, 2.918, 18.73], [10.378, 9.862, 24.088], [9.706, 1.288, 23.735], [3.818, 4.548, 18.153], [0.105, 8.151, 21.997], [1.244, 4.499, 18.408], [9.473, 4.625, 23.602], [4.128, 7.539, 17.939], [8.924, 1.226, 18.246], [6.546, 6.365, 20.386], [1.295, 1.197, 18.302], [0.16, 4.696, 21.977], [2.966, 6.492, 23.972], [7.894, 4.44, 22.418], [5.172, 1.257, 19.931], [0.47, 2.951, 23.881], [8.339, 6.318, 24.063], [6.626, 9.896, 22.362], [6.412, 1.351, 18.316], [6.624, 10.241, 20.318], [5.342, 4.834, 22.017], [2.452, 6.287, 18.474], [5.434, 1.236, 22.126], [4.963, 7.966, 19.848], [4.109, 8.174, 23.483], [1.799, 2.947, 22.356], [7.69, 10.026, 18.517], [2.622, 8.201, 22.069], [1.511, 9.898, 22.438], [9.275, 6.466, 20.131], [4.161, 0.988, 23.736], [10.373, 1.12, 19.841], [1.237, 6.383, 20.214], [9.531, 7.967, 23.64], [0.279, 6.377, 23.944], [5.32, 8.268, 21.836], [2.7, 4.739, 22.128], [9.249, 2.874, 20.196], [5.687, 1.678, 24.744], [5.104, 4.608, 20.018], [1.449, 8.258, 18.447], [8.557, 2.897, 24.444], [6.835, 6.266, 22.545], [10.352, 4.678, 19.893], [7.945, 0.808, 23.014], [1.264, 2.839, 20.34], [4.229, 4.875, 23.637], [7.808, 6.437, 18.68], [3.882, 2.91, 20.24], [6.452, 2.902, 20.335], [6.436, 4.627, 18.468], [3.385, 2.952, 23.806], [1.266, 9.99, 20.325], [8.934, 4.644, 18.352], [3.831, 1.4, 18.114], [5.458, 6.704, 23.919], [2.639, 1.083, 22.214], [1.592, 6.402, 22.374], [7.776, 2.933, 18.823], [8.993, 8.202, 18.211], [5.917, 4.23, 24.423], [3.118, 9.556, 16.543], [2.542, 10.008, 18.369], [9.236, 9.928, 20.023], [10.399, 8.22, 19.776], [6.746, 2.745, 23.504], [6.512, 9.924, 16.634], [5.255, 0.405, 13.012], [4.083, 9.844, 19.692], [5.018, 1.231, 16.446], [3.58, 7.717, 9.406], [6.541, 8.205, 18.646], [1.921, 6.357, 16.568], [4.581, 4.874, 13.079], [3.054, 7.628, 15.727], [7.081, 6.411, 16.746], [5.418, 4.928, 16.7], [5.849, 7.991, 16.693], [7.882, 1.189, 14.437], [0.53, 10.029, 14.795], [9.95, 5.6, 15.197], [5.61, 3.089, 16.136]]}, "structure_after_r2SCAN": {"cell_angstrom": [10.5, 10.5, 30.0], "elements": "Si Si O O Si O Si O Si Si O O O O O O Si O O Si O O Si O O O O O Si O O O O Si O O Si Si O O Si O Si Si O O Si Si O O O O O O Si O O O O O O O Si O O Si O Si Si O O Si O O O O O O Hf O Hf O O O Hf O O O O O O O Hf O O Hf O O O Hf O Hf Hf Hf Hf O Hf O Hf Hf O Hf O O O O O Hf O O Hf Hf O O Hf Hf O O O O O O O O O Hf Hf O O O Hf O Hf Hf O O O Sc O O O Cs Sc O Sc Sc Cs Cs Cs O", "tags": "0101000011100001110111100100111111100110000111000101011000111001111011102221111221112111112212221111212212212112212121122121211112111222112111121111111111111111", "positions_angstrom": [[4.026, 0.804, 6.226], [7.906, 3.595, 12.051], [7.85, 9.579, 5.38], [8.19, 6.214, 9.873], [6.425, 9.243, 6.137], [7.815, 1.216, 8.594], [9.622, 6.257, 6.055], [5.628, 2.714, 8.873], [4.632, 8.139, 10.418], [2.587, 2.638, 10.93], [10.256, 5.759, 11.666], [0.784, 2.546, 5.535], [5.471, 4.987, 5.586], [0.204, 5.222, 5.354], [9.85, 6.064, 7.674], [6.057, 7.61, 9.908], [6.916, 2.085, 9.644], [9.273, 10.392, 12.392], [6.724, 6.075, 7.647], [6.696, 6.274, 9.252], [10.425, 4.244, 9.676], [3.678, 3.651, 10.306], [0.065, 4.215, 11.29], [9.876, 7.841, 5.708], [8.093, 5.905, 5.545], [4.699, 9.755, 10.543], [2.8, 4.302, 5.474], [1.184, 4.244, 7.548], [8.738, 6.315, 11.412], [6.368, 1.153, 10.821], [1.285, 6.601, 9.083], [2.088, 1.693, 9.713], [7.046, 2.971, 13.188], [4.742, 4.012, 9.145], [5.651, 5.157, 9.814], [3.598, 0.368, 7.759], [8.024, 10.09, 8.503], [1.957, 8.008, 9.606], [4.096, 7.677, 11.914], [4.524, 2.376, 6.07], [1.084, 0.961, 5.838], [5.212, 10.276, 5.753], [9.383, 9.387, 5.95], [8.432, 9.357, 11.596], [9.534, 3.31, 12.135], [3.095, 1.785, 12.19], [1.238, 4.073, 5.936], [2.177, 0.593, 8.548], [4.113, 4.438, 7.727], [3.303, 0.988, 14.785], [6.049, 7.687, 5.739], [1.788, 9.559, 9.129], [2.629, 0.649, 5.357], [8.33, 9.495, 9.956], [5.753, 10.413, 11.582], [6.734, 9.429, 7.74], [9.28, 9.691, 7.555], [1.032, 0.646, 7.426], [7.652, 3.272, 10.447], [1.53, 3.65, 11.615], [1.625, 8.039, 11.192], [10.432, 10.447, 5.256], [4.257, 4.004, 6.169], [6.85, 9.372, 12.085], [7.774, 5.268, 12.22], [2.596, 8.182, 12.478], [2.098, 7.354, 13.725], [0.467, 5.274, 8.568], [3.497, 0.61, 13.25], [8.782, 7.798, 11.957], [2.671, 9.775, 12.858], [6.55, 6.152, 6.052], [4.029, 8.912, 23.885], [6.494, 7.493, 22.543], [1.479, 9.036, 23.999], [3.58, 5.748, 15.595], [2.582, 5.541, 19.976], [-1.283, 0.346, 21.96], [1.227, 2.131, 18.661], [9.002, 9.063, 24.042], [8.33, 0.489, 23.689], [2.568, 3.717, 18.035], [-1.262, 7.345, 21.955], [-0.034, 3.728, 18.325], [8.097, 3.826, 23.556], [2.826, 6.867, 17.82], [7.623, 0.405, 18.128], [5.217, 5.708, 20.417], [0.016, 0.425, 18.232], [-1.214, 3.888, 21.917], [1.59, 5.693, 23.926], [6.518, 3.641, 22.372], [3.813, 0.44, 19.918], [-0.906, 2.152, 23.835], [6.963, 5.518, 24.016], [5.25, 9.097, 22.316], [5.145, 0.343, 18.401], [5.229, 9.322, 20.307], [3.975, 4.02, 21.961], [1.148, 5.522, 18.348], [4.058, 0.437, 22.08], [3.676, 7.219, 19.777], [2.733, 7.375, 23.437], [0.423, 2.148, 22.31], [6.453, 9.19, 18.562], [1.246, 7.402, 22.023], [0.135, 9.099, 22.392], [7.96, 5.648, 20.141], [2.785, 0.189, 23.69], [9.027, 0.374, 19.752], [-0.083, 5.596, 20.135], [8.156, 7.168, 23.594], [-1.097, 5.578, 23.898], [3.89, 7.507, 21.788], [1.324, 3.94, 22.082], [7.884, 2.088, 20.012], [4.311, 0.879, 24.697], [3.726, 3.821, 19.979], [0.165, 7.462, 18.41], [7.181, 2.098, 24.398], [5.459, 5.467, 22.499], [9.02, 3.852, 19.808], [6.569, 0.008, 22.968], [-0.089, 2.061, 20.263], [2.853, 4.076, 23.591], [6.527, 5.673, 18.716], [2.508, 2.118, 20.219], [5.06, 2.123, 20.106], [5.12, 4.068, 18.544], [2.01, 2.153, 23.76], [-0.096, 9.197, 20.27], [7.616, 3.895, 18.26], [2.615, 0.663, 18.024], [4.082, 5.905, 23.873], [1.263, 0.284, 22.168], [0.217, 5.603, 22.328], [6.363, 2.162, 18.552], [7.734, 7.397, 18.227], [4.542, 3.432, 24.377], [1.72, 8.863, 16.426], [1.221, 9.222, 18.277], [7.899, 9.162, 20.018], [9.131, 7.417, 19.757], [5.371, 1.946, 23.458], [5.274, 9.153, 16.505], [5.06, 0.36, 12.968], [2.726, 9.076, 19.626], [4.15, 0.427, 16.579], [3.537, 7.682, 9.339], [5.251, 7.421, 18.539], [0.682, 5.658, 16.424], [4.683, 4.888, 12.966], [1.898, 6.929, 15.661], [5.887, 5.618, 16.699], [4.328, 4.15, 16.712], [4.661, 7.195, 16.603], [7.327, 0.648, 14.726], [0.375, 10.688, 14.564], [8.577, 4.881, 15.4], [5.201, 2.26, 16.663]]}, "run_times": ["melt and quench of 2 cells with the learned potential PET-MAD, 64 runs (160 atoms): 2,066 to 4,854 s each on 4 vCPUs (AMD EPYC, Intel Xeon).", "r²SCAN relaxation, 127 runs (160 atoms): 124 to 1,353 s each on 16 vCPUs (AMD EPYC, Intel Xeon).", "HSE06 single point, 4 runs (160 atoms): 469 to 1,361 s each on 16 vCPUs (AMD EPYC, Intel Xeon)."]}